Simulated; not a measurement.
{"formula": "Rb2AgGdCl6", "space_group": "Fm-3m", "property": "magnetic ordering temperature, exchange couplings and magnons", "method": {"name": "r²SCAN+rVV10 fit to collinear orders' energies, with a classical Monte Carlo", "program": "The DFT code and UppASD 6.0.2", "known_error": "Our tests had too few crystals with such spins to give its error."}, "notes": ["These values belong to the calculated collinear order, which may well not be the real one, and another order would have others.", "The couplings are from the energies of collinear orders, with the relaxed crystal held. 8 runs were made, in cells of up to 40 atoms. The k-meshes have 9 to 27 points.", "The model leaves out anisotropy, which can hold a collinear order against a small gain.", "The Curie–Weiss temperature is much rougher than an ordering temperature, and can have the wrong sign where couplings compete.", "A coupling's neighbours are the number of such pairs that an atom of its first site has, on average.", "With the same couplings, quantum spins S would have mean-field and Curie–Weiss temperatures (S + 1)/S times as large as these classical ones.", "The model leaves out the spins' dipolar energy, which matters where they order at a few kelvin.", "The remaining notes are on the crystal's structure and ground state.", "The gap of a halide in r²SCAN+rVV10 is typically 25 to 35% too narrow, by our tests.", "r²SCAN+rVV10 can choose the wrong magnetic order, or give one to a crystal that really has none."], "caution": "Some of these results are doubtful; see the notes after them.", "structure": {"cell": {"a": 10.606}, "sites": [["Rb", "8c", 0.25, 0.25, 0.25], ["Ag", "4a", 0, 0, 0], ["Gd", "4b", 0.5, 0.5, 0.5], ["Cl", "24e", 0.2515, 0, 0]], "relaxed_in": "r²SCAN+rVV10", "starting_structure": "a calculated one from the Materials Project"}, "values": {"curie_temperature_K": null, "mean_field_temperature_K": null, "curie_weiss_temperature_K": -0.74, "model_keeps_the_order": false, "magnon_bandwidth_meV": null, "mean_spins_with_what_they_induce_μB": {"Gd": 7.0}, "chief_couplings": [{"pair": "Gd–Gd", "distance_Å": 7.5, "neighbours": 12, "J_meV": -0.02}]}, "ground_state": {"method": "r²SCAN+rVV10", "program": "dft", "energy_above_hull_meV_per_atom": 42, "magnetic_order": "ferromagnetic", "kind_of_order_is_decided_in_this_method": false}, "notes_on_the_results": {"notes": ["They are fitted to E = −Σ J e·e over pairs of unit vectors, so a positive J favours parallel spins. There is 1 coupling, out to 7.5 Å, which takes in those of longer bonds. The fit misses the energies by 0.00 meV per spin, where those energies span 0.13 meV per spin. One of the orders lies 0.13 meV per spin below the calculated order.", "All of one atom's couplings add up to: Gd −0.19 meV.", "Cooled in UppASD, the model ends in a spiral or canted state, 0.13 meV per spin below this order. In that state the Gd–Gd pairs at 7.50 Å that are parallel in this order have a mean cosine of −0.33.", "In a classical Monte Carlo (UppASD) the cooled state orders at 0.09 K, against 0.25 K in mean field. Since that state isn't the collinear order that was calculated, neither of its temperatures is given as a value. In one direction its order has next to no stiffness, since its layers or chains are hardly coupled or since couplings cancel, and a lone layer or chain of such spins never quite orders. So the Monte Carlo's figure is only an estimate: the temperature at which the order spreads across the finite sample that was simulated, or across one of its layers. Whether and where the real crystal orders would depend on its anisotropy and on quantum fluctuations, which are left out.", "The remaining notes are on the crystal's structure and ground state.", "The magnetic order is undecided, since the lowest states are too close to rank with confidence. The spins lie 7.5 Å or more apart and hardly couple, so they would be paramagnetic at all but the lowest temperatures."]}, "run_times": {"this_property": ["r²SCAN+rVV10 single point, 4 runs (20 atoms, spin-polarised): from 20 s to 34 s (both of those: 25 k-points) on 4 vCPUs (Intel Xeon), summing to 1.9 min.", "r²SCAN+rVV10 single point, 4 runs (40 atoms, spin-polarised): from 10 s (18 k-points) to 38 s (9 k-points) on 16 vCPUs, summing to 96 s.", "UppASD, classical Heisenberg Monte Carlo temperature scan with the model's ground state (1 spin and 6 couplings per cell, supercells of some thousands of spins): 29 s on 16 vCPUs (AMD EPYC).", "Together these used 41 vCPU-minutes."]}}